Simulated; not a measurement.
{"formula": "BaMgGa2", "space_group": "P2_1/m", "property": "electric field gradients and quadrupole couplings", "method": {"name": "r²SCAN", "program": "dft", "known_error": "In our tests on 74 crystals, 83 quadrupole couplings of various elements lay typically 10% from the measured ones, and within 25% four times in five, though small ones can be far off."}, "notes": ["The gradients are for atoms at rest. Vzz is the tensor's principal value of largest size. A coupling is the size of eQVzz/h, for the isotope's tabulated quadrupole moment Q (Stone, IAEA, INDC(NDS)-0833, 2021)."], "caution": "Some of these results are doubtful; see the notes after them.", "structure": {"cell": {"a": 4.722, "b": 7.151, "c": 6.761, "beta": 89.69}, "sites": [["Ba", "2e", 0.2394, 0.25, 0.1301], ["Mg", "2e", 0.8031, 0.25, 0.578], ["Ga", "4f", 0.3041, 0.0647, 0.6504]], "relaxed_in": "r²SCAN", "starting_structure": "a calculated one from the Alexandria database"}, "values": {"sites": {"Ba": {"Vzz_1e21_V_per_m2": -5.44, "asymmetry": 0.33, "isotope": "137Ba", "quadrupole_coupling_size_MHz": 31.0, "highest_NQR_line_MHz": 15.8}, "Mg": {"Vzz_1e21_V_per_m2": 1.66, "asymmetry": 0.67, "isotope": "25Mg", "quadrupole_coupling_size_MHz": 7.98, "highest_NQR_line_MHz": 2.23}, "Ga": {"Vzz_1e21_V_per_m2": -5.77, "asymmetry": 0.56, "Vzz_axis": "at 20° to its shortest bond (to Ga)", "isotope": "69Ga", "quadrupole_coupling_size_MHz": 23.9, "highest_NQR_line_MHz": 12.5}}}, "ground_state": {"method": "r²SCAN", "program": "dft", "energy_above_hull_meV_per_atom": 83, "magnetic_order": "none"}, "notes_on_the_results": {"notes": ["By Löwdin's projections, Ga's p orbital along the axis of Vzz holds 0.91 electrons, and the two across it 0.82 each on average. These counts move charge from anions to cations, so they compare only between sites with like neighbours, and to about 0.03 electron. In our tests an imbalance of under 0.2 electron followed the gradient poorly.", "At Ba and Mg, a coarser mesh of k-points may change the gradient by up to a quarter, or by 0.04 × 10²¹ V/m² where it is small.", "The remaining notes are on the crystal's structure and ground state.", "The crystal's relaxation moved far from the starting structure."]}, "run_times": {"this_property": ["r²SCAN single point with electric field gradients, 2 runs (8 atoms): 23 s (840 k-points) and 43 s (1,728 k-points) on 16 vCPUs (Intel Xeon).", "r²SCAN single point (8 atoms, 400 k-points): 7 s on 16 vCPUs (AMD EPYC).", "Together these used 19 vCPU-minutes."]}}